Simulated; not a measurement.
{"formula": "Sb2S3", "space_group": "Pnma", "property": "the electronic and static permittivities, Born charges and optical vibrations at Γ", "method": {"name": "the dielectric response, starting from the crystal as relaxed in revPBE", "program": "our DFT code", "run_in": "revPBE", "as_run": ["Our DFT code calculated the response to a field and the vibrations at Γ by perturbation theory in revPBE, for the relaxed crystal."], "by_quantity": ["birefringence: revPBE, of the electrons alone, at long wavelengths; in size", "refractive index: revPBE, of the electrons alone, at long wavelengths"], "in_general": "Perturbation theory gives the electronic permittivity and, except in most magnets, the Born charges. Where it can't take the ground state's functional, another stands in. Harmonic vibrations give the ions' part. Against measurements, r²SCAN's electronic permittivity was typically 5% off (HSE06's 2%), at worst 31% high or 66% low, and the top frequency 3%. Across 120 crystals, r²SCAN's static permittivity was typically 4% off below 20, and 21% above. Our DFT code gives the electrons' response and force constants. A repeat uses VASP. Our own scripts take slopes where runs give only forces or Berry phases, impose symmetry and sum rules, find the modes, and apply Gonze and Lee's formulas.", "caveats": ["In our tests r²SCAN's ε∞ was 7% above measurement in GaAs, but 29% in Cu₂O, whose band edge has d states."]}, "notes": ["Our DFT code calculated the response to a field and the vibrations at Γ by perturbation theory in revPBE, for the relaxed crystal."], "caution": "Some of these results are doubtful; see the notes after them.", "structure": {"cell": {"a": 15.58, "b": 3.888, "c": 11.357}, "sites": [["Sb", "4c", 0.035, 0.25, 0.164], ["Sb", "4c", 0.392, 0.25, 0.9621], ["S", "4c", 0.036, 0.25, 0.6252], ["S", "4c", 0.1591, 0.25, 0.3129], ["S", "4c", 0.3963, 0.25, 0.5517]], "relaxed_in": "revPBE", "starting_structure": "a measured one from the Crystallography Open Database"}, "values": {"electronic_permittivity": 7.0, "static_permittivity": null, "refractive_index": 2.646, "birefringence": 1.326, "lowest_optical_vibration_at_Γ_in_cm⁻¹": -4, "highest_vibration_at_Γ_without_the_longitudinal_shift_in_cm⁻¹": 343, "highest_vibration_at_Γ_with_the_longitudinal_shift_in_cm⁻¹": 345}, "notes_on_the_results": {"notes": ["Electronic permittivity ε∞, with the ions held: 3.21 along a, 9.73 along b and 8.07 along c, with a mean of 7.00. Well below the gap and above the vibrations, the mean gives a refractive index of 2.646, and the birefringence is 1.326. In revPBE, whose gaps are usually too narrow, the least direct gap is only 1.48 eV, so the index and the figures that follow from it may be too large. In our tests r²SCAN's ε∞ was 7% above measurement in GaAs, but 29% in Cu₂O, whose band edge has d states.", "Born charges in e, as means over directions: Sb1 +3.62 (principal values +0.55, +4.78 and +5.52), Sb2 +3.40 (principal values +0.81, +3.34 and +6.04), S1 −2.18 (principal values −3.21, −2.81 and −0.52), S2 −2.41 (principal values −3.51, −3.29 and −0.43), S3 −2.42 (principal values −4.10, −2.69 and −0.48).", "The static permittivity is too unsure to count as a result. A polar vibration, at 8 cm⁻¹, is too near zero to tell whether the crystal would distort, since for such a vibration a real frequency under 20 cm⁻¹ can't be told from an imaginary one. As calculated, the static permittivity would be 4.01 along a, 57.9 along b and 49.4 along c, with a mean of 37.1.", "Optical vibrations at Γ, without the longitudinal shift, run from 4i to 343 cm⁻¹, and number 57. The lowest one's kinetic energy is 72% Sb and 28% S, and the highest one's 78% S and 22% Sb. With the field that a long polar wave brings, the highest frequency in any direction is 345 cm⁻¹.", "By site, the lowest vibration's kinetic energy is 36% Sb2 and 36% Sb1."], "on_the_method": {"caveats": ["In revPBE, whose gaps are usually too narrow, the least direct gap is only 1.48 eV, so the index and the figures that follow from it may be too large.", "The static permittivity is too unsure to count as a result. A polar vibration, at 8 cm⁻¹, is too near zero to tell whether the crystal would distort, since for such a vibration a real frequency under 20 cm⁻¹ can't be told from an imaginary one.", "Its layers, chains or molecules are all but unbound in this functional, so its volume probably depends on where the relaxation stopped."]}}, "run_times": {"this_calculation": ["Our DFT code, revPBE DFPT Γ-point phonons, permittivity and Born charges with their ground state (20 atoms, 32 k-points, 448-point k-mesh for the field's response in a reduced basis): 11 min on 16 vCPUs (Intel Xeon)."]}}